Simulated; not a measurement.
{"formula": "TiNb4V", "space_group": "P-1", "property": "plasma frequency and Fermi velocity", "method": {"name": "r²SCAN", "program": "The DFT code and BoltzTraP2 26.3.1", "known_error": "In our tests on 28 metals, its plasma frequencies missed the measured ones by 13% in the median and were mostly too high, most of all in the magnets Fe and FeSn, at 1.7 and 2.6 times the measured."}, "notes": ["BoltzTraP2 interpolated the bands from 4082 irreducible k-points. The sums over the Fermi surface are at 300 K, without spin–orbit coupling. The plasma frequency is Drude's, unscreened. All electrons are taken to have one mean free path λ, which isn't calculated. Correlations that make electrons heavier are left out.", "These are the figures of the magnetic order that is given, and can change much with that order.", "The remaining notes are on the crystal's structure and ground state.", "r²SCAN can give a metal moments that are too large, or that the real one lacks, and can choose the wrong order."], "structure": {"cell": {"a": 3.283, "b": 5.34, "c": 6.603, "alpha": 69.31, "beta": 88.39, "gamma": 73.93}, "sites": [["Ti", "1a", 0, 0, 0], ["Nb", "2i", 0.3359, 0.3345, 0.1707], ["Nb", "2i", 0.3376, 0.3313, 0.6593], ["V", "1b", 0, 0, 0.5]], "relaxed_in": "r²SCAN", "starting_structure": "a calculated one from the Alexandria database"}, "values": {"plasma_frequency_eV": 4.77, "rms_fermi_velocity_1e5_m_per_s": 3.4, "resistivity_times_mean_free_path_1e-16_ohm_m2": 7.92, "lowest_plasma_frequency_eV": 3.94, "highest_plasma_frequency_eV": 5.26, "resistivity_times_mean_free_path_along_best_axis_1e-16_ohm_m2": 6.47, "resistivity_times_mean_free_path_along_worst_axis_1e-16_ohm_m2": 11.9}, "ground_state": {"method": "r²SCAN", "program": "dft", "energy_above_hull_meV_per_atom": 69, "magnetic_order": "antiferromagnetic"}, "notes_on_the_results": {"notes": ["The plasma frequency is 5.26 eV at 4° from a, 5.01 at 3° from c and 3.94 at 4° from the normal to the ac plane, with a root mean square of 4.77. On their own k-mesh, these sums have 1.31 states per eV and atom at the Fermi level.", "The resistivity times λ is 6.47 × 10⁻¹⁶ Ω m² along a, 7.14 at 2° from c and 11.9 normal to the ac plane, with a harmonic mean of 7.92."]}, "run_times": {"this_property": ["r²SCAN single point with band energies, 16 runs (12 atoms, 504 k-points, spin-polarised): from 53 s (bands at 221 k-points) to 69 s (bands at 320 k-points) on 16 vCPUs (AMD EPYC), summing to 17 min.", "BoltzTraP2, band interpolation and Boltzmann transport, 3 runs (12 atoms, 28 bands): from 7 s (221 irreducible k-points) to 17 s (1,429 irreducible k-points) on 4 vCPUs (AMD EPYC), summing to 32 s.", "BoltzTraP2, band interpolation and Boltzmann transport (12 atoms, 28 bands, 4,082 irreducible k-points): 41 s on 32 vCPUs (Intel Xeon).", "Together these used 4.9 vCPU-hours."]}}